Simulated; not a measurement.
{"formula": "Co3(N2H4)2(N3)6", "space_group": "P2_1/c", "property": "Bader charges", "method": {"name": "r²SCAN, with Bader's analysis of the density", "program": "our DFT code", "known_error": "In our tests on over 100 crystals, our DFT code's and VASP's mean charges of an element differed by 0.01 e in the median, and by about 0.3 e at most, in perchlorates, where our DFT code's match a calculation with all the electrons."}, "notes": ["Sites are numbered by element in the order of the structure's list, and are given only where an element's atoms differ by 0.05 e or more.", "A Bader charge is not an oxidation state: in a salt it's usually smaller, and in an alloy it also counts how the atoms share the space.", "Our own script averages the atoms' charges, and gives any maximum of the density on a bond between two like atoms of a non-metal or metalloid to those atoms.", "The remaining notes are on the crystal's structure and ground state.", "r²SCAN makes azides too stable beside N₂. So an azide can seem stable though the real one would release energy by giving off N₂.", "r²SCAN can choose the wrong magnetic order, or give one to a crystal that really has none."], "caution": "The crystal's structure or ground state is in some doubt; see the notes after the results.", "structure": {"cell": {"a": 9.75, "b": 6.999, "c": 13.309, "beta": 128.42}, "sites": [["Co", "2a", 0, 0, 0], ["Co", "4e", 0.2963, 0.0474, 0.9202], ["N", "4e", 0.0443, 0.1426, 0.2247], ["N", "4e", 0.0682, 0.5859, 0.3804], ["N", "4e", 0.1545, 0.1949, 0.3281], ["N", "4e", 0.1833, 0.2244, 0.062], ["N", "4e", 0.2068, 0.6648, 0.6531], ["N", "4e", 0.2172, 0.6878, 0.1987], ["N", "4e", 0.2305, 0.5375, 0.2438], ["N", "4e", 0.3415, 0.153, 0.0877], ["N", "4e", 0.4405, 0.5623, 0.118], ["N", "4e", 0.453, 0.6904, 0.07], ["N", "4e", 0.4666, 0.6784, 0.5191], ["H", "4e", 0.1322, 0.1838, 0.487], ["H", "4e", 0.2143, 0.1928, 0.6372], ["H", "4e", 0.3912, 0.0535, 0.1583], ["H", "4e", 0.4286, 0.2633, 0.1221]], "relaxed_in": "r²SCAN", "starting_structure": "a measured one from the Crystallography Open Database"}, "values": {"mean_charges_e": {"Co": 1.35, "N": -0.34, "H": 0.44}, "charges_of_unlike_sites_e": {"N1": -0.18, "N2": -0.35, "N3": -0.2, "N4": -0.78, "N5": -0.25, "N6": -0.2, "N7": -0.31, "N8": -0.78, "N9": -0.09, "N10": -0.2, "N11": -0.42}, "mean_basin_volumes_Å3": {"Co": 9.4, "N": 13.2, "H": 3.3}}, "ground_state": {"method": "r²SCAN", "program": "our DFT code", "energy_above_hull_meV_per_atom": 368, "magnetic_order": "ferromagnetic"}, "notes_on_the_results": {"notes": ["The basins leave out 3% of the cell, where the density is under 0.001 electrons per bohr³.", "The remaining notes are on the crystal's structure and ground state.", "Without a U, the gap in r²SCAN of a compound with moments on an open d shell can be several times too narrow."]}, "run_times": {"this_property": ["Our DFT code, r²SCAN single point with Bader charges (66 atoms, 72 k-points, spin-polarised): 3.3 min on 16 vCPUs (AMD EPYC)."]}}